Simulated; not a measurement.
{"step": "MoCp(CO)2(NO)* + O* → MoCp(CO)(NO)* + CO2*", "covered_by": "O*, 18 in the cell, or 10.8 a nm²", "abbreviations": {"Cp": "cyclopentadienyl, C5H5"}, "face": "Mo(321)", "about": "Part of a network of reactions for the thermal atomic layer deposition of Mo on itself. The slab was cut from the crystal at rev-vdW-DF2's lattice (a = 3.149 Å), and is 8.2 Å thick, with its lowest 45% of atoms held. It has narrow (110) terraces, between close-packed steps. In rev-vdW-DF2's tests of this slab with Cl, CO and an adatom, a finer k-mesh than the energies' moved an energy of adsorption by up to 0.02 eV (0.9%), a wider cell (where the site was the same) by 0.010 eV (0.5%), and more held layers by 0.007 eV (0.4%), where the percentages are of those energies' mean size.", "method": "Plane-wave PAW DFT in our DFT code. rev-vdW-DF2 made the structures and vibrations, from starts that learned potentials proposed, and r²SCAN+rVV10, optB88-vdW and RPBE are single points on those structures. optB88-vdW is close kin to rev-vdW-DF2, so their agreement shows little. RPBE has no dispersion, so it binds large fragments too weakly, to the slab and to each other. A star marks what is adsorbed. Energies are electronic, with no zero-point energy unless they say so. PET-MAD ran with D3 dispersion. The slab is Mo99, with its lowest 45 atoms held, in a cell of 1.67 nm² by 25 Å, with a dipole correction. Its k-mesh is 2×2 shifted for structures and 2×2 shifted for energies, which are extrapolated from a Gaussian smearing of 0.2 eV. Each energy had a search for lower electronic states. rev-vdW-DF2's also tested for a magnet, and the other methods have spin only where it found one. In a bond or a structure the slab's atoms are marked (s) and the layer's (l), and z is from the slab's highest atom under the layer alone. Atoms count as bonded within 1.22 times the sum of their covalent radii plus 0.1 Å, and hollows of different stacking aren't told apart. Wavenumbers are with the slab held still, so by the reduced mass the stretch of a bond to one of its atoms is too low, by up to about half where that atom is much the lighter. The layer is held still too, so the stretch of a heavy atom's bond to one of its light atoms can be several times too low. The layer's copies are spectators, and whatever the equation names is added to them. Every structure has that same count, which stay whole on the slab but are arranged anew, and its energy is taken against the layer alone, as its own search arranged it, which needn't be the lowest way. What is added can squeeze the spectators into the rest of a small cell, which can cost more than on a wide face at this coverage. Only a metal atom that is added, bare or in a complex, may bond to spectators, and not if one of its ligands is their like. Any other bond to one counts as another species, and so as another step. Whether such a layer would form, or last at a process's temperature, isn't tested here. Each reactant and product is at its lowest found, in a cell of its own with the whole layer. But MoCp(CO)2(NO)* was sought by landing the free molecule, so a lower form may lie behind a barrier. A path may pass through such a form, and the values still count from the given one.", "the_layer_alone_in_rev-vdW-DF2": {"copies_by_their_bonds": {"O to 3 Mo": 18}}, "search": "The learned potential PET-MAD began 18 scans and 40 guesses with the bonds half made, and refined the lowest. DFT tried 1 of its lowest paths, and a lower one may exist. Moves between sites, of the spectators too, are taken to be faster than the step.", "known_errors": ["Against 15 barriers of small molecules on Ru, Rh, Ir and NiAl, derived from measurements (three are those of functionals that match molecular beams, one of them RPBE), the mean absolute error was 0.41 eV (46% of the mean size) in rev-vdW-DF2, 0.50 (55%) in r²SCAN+rVV10, 0.35 (39%) in optB88-vdW and 0.16 (18%) in RPBE. On average rev-vdW-DF2 put the 7 from the gas 0.56 eV (77%) too low, the 5 splittings on the surface 0.29 eV (31%) too low and the 3 recombinations 0.28 eV (22%) too high. In rev-vdW-DF2, 29 differences between them of over 0.2 eV (0.87 on average) were 58% off, and 86% had the right sign. So rev-vdW-DF2 missed our pass mark (0.2 eV and 25%, with differences under 50% off and 85% right in sign). RPBE met it. Trends between faces are barely tested. No measured case had a halogen, a precursor or a large ligand, or was on Mo or a silicide.", "In all 26 whole reactions that were checked against tabulated enthalpies (of metal halides, carbonyls and RuO₄), all four methods put the way from the gaseous precursor to the film too far uphill, by a mean 1.6 to 1.9 eV a molecule (47% to 57% of the mean size). Their spread doesn't show this error, and how it's shared among the steps is unknown.", "That check is of clean faces. Among spectators only two values were checked, water's binding among O on Ru and CO's barrier to burning among O on Rh (with 0.44 of a layer, against the measured 0.5), and the mean absolute error was 0.18 eV (20% of the mean size) in rev-vdW-DF2, 0.33 (37%) in r²SCAN+rVV10, 0.18 (21%) in optB88-vdW and 0.27 (30%) in RPBE. These are too few for a pass.", "A lower arrangement may exist. A fragment that is no step's reactant has seldom had such a start.", "Of 161 random states and tops on covered faces, a search twice as long from another seed found one lower by over 0.1 eV for 29 (18%), by 1.12 eV at most, and only a higher one for 25. It found one for 1 of the 2 that had none.", "In 14 random cases with no spin in the narrower cells, VASP's r²SCAN+rVV10 gave the saddles' heights over their two ends within 0.008 eV of this program's on average (1.0% of their mean size), and 0.04 eV at worst."], "outcome": "The top is a saddle that was converged on DFT's forces, with a negative curvature along its mode. DFT relaxations from its two sides gave the structures before and after it. Those could stop at 0.05 eV/Å, so either may be a shelf and no true minimum.", "top_above_the_reactants_eV": {"covered": {"rev-vdW-DF2": 2.96, "r²SCAN+rVV10": 3.07, "optB88-vdW": 3.0, "RPBE": 2.6, "range": "0.47 eV, 16% of their mean size (0.11 eV without RPBE)"}}, "rates": {"about": "By transition-state theory, at kT/h over the highest in free energy of the top and the two sides, with no tunnelling, diffusion or count of equivalent paths. Where two fragments meet, a constant is per site, and is to be multiplied by both coverages. The adsorbate's atoms vibrate harmonically on a rigid slab, with imaginary modes and those under 50 cm⁻¹ raised to that, which understates the entropy of what is loosely bound. They leave out the layer's own vibrations and the entropy of its arrangements. The products apart have no energy here, so no rise to them is counted.", "°C": [200, 300, 400], "forward": {"rev-vdW-DF2_zero_point_change_to_the_top_eV": -0.04, "rev-vdW-DF2_prefactor_over_the_top_at_300_°C_per_s": "8.7e+12", "log10_rate_constant_per_s": {"rev-vdW-DF2": [-18.2, -12.7, -8.9], "r²SCAN+rVV10": [-19.3, -13.7, -9.7], "optB88-vdW": [-18.6, -13.1, -9.2], "RPBE": [-14.4, -9.6, -6.2], "range": [4.9, 4.1, 3.5], "range_without_RPBE": [1.1, 1.0, 0.8]}}}, "in_rev-vdW-DF2": {"apart": {"MoCp(CO)2(NO)*": "Mo to 5 Mo; C to 2 Mo; O to 2 Mo; C to 4 Mo; O to 3 Mo; N to 3 Mo; O to 1 Mo", "O*": "O to 3 Mo"}, "along_the_path": {"before": {"eV_against_the_top_on_the_structures_mesh": -1.9, "parting_Mo1–C12_Å": 2.02, "forming_C12–O18_Å": 2.47, "bonded": "Mo to 5 Mo; C to 2 Mo; O to 2 Mo (×2); C to 4 Mo; O to 3 Mo; N to 3 Mo; O to 4 Mo"}, "top": {"eV_against_the_top_on_the_structures_mesh": 0.0, "parting_Mo1–C12_Å": 2.6, "forming_C12–O18_Å": 1.39, "bonded": "Mo to 6 Mo; C to 3 Mo; O to 2 Mo (×3); C to 4 Mo; O to 3 Mo; N to 3 Mo"}, "after": {"eV_against_the_top_on_the_structures_mesh": -0.28, "parting_Mo1–C12_Å": 3.37, "forming_C12–O18_Å": 1.33, "bonded": "Mo to 5 Mo; C to 3 Mo; O to 2 Mo (×4); C to 4 Mo; N to 3 Mo"}}, "at_the_top": {"bonds_to_the_slab_Å": {"Mo1–Mo(s)": [2.94, 2.94, 2.95, 3.05, 3.19, 3.38], "C12–Mo(s)": [2.13, 2.4, 2.49], "O13–Mo(s)": [2.08, 2.21], "C14–Mo(s)": [2.15, 2.27, 2.27, 2.28], "O15–Mo(s)": [2.23, 2.29, 2.31], "N16–Mo(s)": [2.0, 2.06, 2.5], "O17–Mo(s)": [2.1, 2.28], "O18–Mo(s)": [2.26, 2.36]}, "own_bonds_Å": {"Mo1–C2": 2.36, "Mo1–C4": 2.32, "C2–C4": 1.42, "Mo1–C6": 2.34, "C4–C6": 1.44, "Mo1–C8": 2.38, "C6–C8": 1.41, "Mo1–C10": 2.36, "C2–C10": 1.43, "C8–C10": 1.43, "Mo1–C12": 2.6, "C12–O13": 1.39, "Mo1–C14": 2.13, "C14–O15": 1.39, "Mo1–N16": 2.17, "N16–O17": 1.45, "C12–O18": 1.39}, "bader_charge_e": -3.31, "bader_charges_e": {"Mo1": 1.11, "C2": -0.11, "C4": -0.11, "C6": -0.1, "C8": -0.1, "C10": -0.13, "C12": 0.48, "O13": -1.03, "C14": -0.42, "O15": -1.05, "N16": -0.73, "O17": -0.68, "O18": -1.02}, "work_function_eV": {"the_layer_alone": 5.27, "with_it": 5.46}, "wavenumbers_cm-1": "163i 83 92 102 139 150 174 222 240 243 269 293 311 327 332 335 344 389 401 418 480 496 510 552 567 585 588 614 722 818 820 846 864 870 879 933 940 944 951 996 1009 1056 1062 1115 1249 1350 1360 1413 1428 3137 3143 3151 3155 3161", "to_the_nearest_spectators_Å": ["C14–O(l) 2.65", "O13–O(l) 2.70", "O18–O(l) 2.76"]}}, "notes": ["Some of the clean face's values are from a cell of another width.", "The clean face's top is no saddle."], "doubts": ["Some of these results are doubtful; see the notes after them."], "notes_on_the_results": {"doubts": ["On PET-MAD 11 of 64 starts of MoCp(CO)2(NO)* on the clean face broke up, so it may split as it lands. Its state is only the lowest that stayed whole."]}, "run_times": ["a search for a fragment's layers with the learned potential PET-MAD (139 atoms): 3,742 s on 16 vCPUs (AMD EPYC).", "anneals by molecular dynamics, and relaxations with a learned potential, and not DFT (117 atoms): 138 s on one shared H100.", "relaxations with a learned potential, and not DFT (117 atoms): 1 s on one shared H100.", "rev-vdW-DF2 relaxation of a slab in our DFT code, 5 runs (117 atoms): 170 to 453 s each on 16 vCPUs (AMD EPYC, Intel Xeon).", "rev-vdW-DF2 single point on a slab in our DFT code, with a search for lower electronic states, 3 runs (117 to 135 atoms): 55 to 1,607 s each on 16 vCPUs (AMD EPYC, Intel Xeon).", "a search for a fragment's poses with the learned potential PET-MAD (116 atoms): 891 s on 16 vCPUs (AMD EPYC).", "a search for a step's saddles with the learned potential PET-MAD, 2 runs (117 to 135 atoms): 2,663 to 3,483 s each on 16 vCPUs (AMD EPYC, Intel Xeon).", "a search for a fragment's poses among spectators with the learned potential PET-MAD (134 atoms): 1,394 s on 16 vCPUs (AMD EPYC).", "rev-vdW-DF2 search for a saddle and its ends in our DFT code, with the learned potential PET-MAD choosing the steps (135 atoms): 1,276 s on 16 vCPUs (AMD EPYC).", "r²SCAN+rVV10 single point on a slab in our DFT code, with a search for lower electronic states, 2 runs (117 to 135 atoms): 299 to 517 s each on 16 vCPUs (AMD EPYC, Intel Xeon).", "optB88-vdW single point on a slab in our DFT code, with a search for lower electronic states, 2 runs (117 to 135 atoms): 70 to 129 s each on 16 vCPUs (AMD EPYC, Intel Xeon).", "RPBE single point on a slab in our DFT code, with a search for lower electronic states, 2 runs (117 to 135 atoms): 73 to 88 s each on 16 vCPUs (AMD EPYC, Intel Xeon).", "rev-vdW-DF2 force constants of an adsorbate by finite differences in our DFT code, 3 runs (135 atoms): 1,715 to 1,971 s each on 16 vCPUs (Intel Xeon)."]}